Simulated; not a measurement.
{"formula": "SiCl4", "space_group": "P2_1/c", "property": "spin–orbit splittings at the band edges", "method": {"name": "r²SCAN with spin–orbit coupling", "program": "dft", "known_error": "In our tests on 11 semiconductors with no atom heavier than tellurium, r²SCAN's split-off energies were typically 5% under the measured ones (in Carrier and Wei, arXiv:cond-mat/0403409), while its gaps are usually too narrow, and its spin splittings have had only one test against measurement (Sakano et al., arXiv:1205.3005)."}, "notes": ["The bands, and so the gap, were made self-consistent with spin–orbit coupling, with no atom moved.", "The crystal has an inversion, which with time reversal keeps every level twofold, so no band's spins are split.", "Coordinates of k are in the reciprocal axes of the conventional cell.", "The remaining notes are on the crystal's structure and ground state.", "In a crystal of molecules, the gap in r²SCAN+rVV10 was typically 35 to 45% narrower than by G₀W₀ in our tests."], "values": {"r²SCAN_gap_without_the_coupling_eV": 6.27, "r²SCAN_gap_with_the_coupling_eV": 6.26, "valence_top_at": "zone-boundary point k = (0.5, 0, 0)", "conduction_bottom_at": "Γ", "valence_spin_splitting_meV": 0, "valence_spin_splitting_coefficient_α_eV_Å": 0, "conduction_spin_splitting_meV": 0, "conduction_spin_splitting_coefficient_α_eV_Å": 0}, "structure": {"cell": {"a": 9.422, "b": 6.268, "c": 9.489, "beta": 102.29}, "sites": [["Si", "4e", 0.2485, 0.0746, 0.3615], ["Cl", "4e", 0.075, 0.0715, 0.1941], ["Cl", "4e", 0.1969, 0.5768, 0.0319], ["Cl", "4e", 0.3065, 0.1206, 0.9159], ["Cl", "4e", 0.4166, 0.5775, 0.8034]], "relaxed_in": "r²SCAN+rVV10", "starting_structure": "a calculated one from the Materials Project"}, "ground_state": {"method": "r²SCAN+rVV10", "program": "dft", "energy_above_hull_meV_per_atom": 0, "magnetic_order": "none"}, "notes_on_the_results": {"notes": ["Without the coupling, neither edge is a threefold level that lies clear of the other bands, so no split-off energy is given."]}, "run_times": {"this_property": ["r²SCAN single point (20 atoms, 18 k-points): 12 s on 4 vCPUs (AMD EPYC).", "r²SCAN single point (20 atoms, 72 k-points): 9 s on 16 vCPUs (AMD EPYC).", "r²SCAN single point with band energies, 2 runs (20 atoms, 18 k-points): 8 s (bands at 25 k-points) and 13 s (bands at 73 k-points) on 16 vCPUs (AMD EPYC).", "r²SCAN+SOC single point with band energies (20 atoms, 18 k-points, with a search for the band edges over many further k-points): 19 s on 16 vCPUs (AMD EPYC).", "Together these used 14 vCPU-minutes."]}}